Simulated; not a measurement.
{"step": "SiF2N(CH3)2* → SiFN(CH3)2* + F*", "face": "MnP-type RhSi(011)", "about": "Part of a network of reactions for the thermal atomic layer deposition of RhSi on itself. The slab was cut from the crystal at rev-vdW-DF2's lattice (a = 5.570, b = 3.107, c = 6.393 Å), and is 7.0 Å thick, with its lowest 50% of atoms held and Si outermost. In rev-vdW-DF2 it had the lowest surface energy of 38 endings of 9 low-index faces that aren't polar, each in its smallest cell, at chemical potentials midway between those of the film's equilibria with its two neighbouring solids. In rev-vdW-DF2's tests of this slab with Cl, CO and an adatom, a finer k-mesh than the energies' moved an energy of adsorption by up to 0.02 eV (1.2%), and more held layers by 0.05 eV (3.8%), where the percentages are of those energies' mean size. The film is taken to be this form of the crystal, though it may grow in another, or be amorphous.", "method": "Plane-wave PAW DFT in our DFT code. rev-vdW-DF2 made the structures and vibrations, from starts that learned potentials proposed, and r²SCAN+rVV10, optB88-vdW and RPBE are single points on those structures. optB88-vdW is close kin to rev-vdW-DF2, so their agreement shows little, and RPBE has no dispersion, so it binds large fragments too weakly. A star marks what is adsorbed. Each fragment is alone in its cell on a clean face, where a film that grows is crowded and rough. Energies are electronic, with no zero-point energy unless they say so. The slab is Rh48Si48, with its lowest 48 atoms held, in a cell of 1.58 nm² by 25 Å, with a dipole correction. Its k-mesh is 2×2 shifted for structures and 2×2 shifted for energies, which are extrapolated from a Gaussian smearing of 0.2 eV. Each energy had a search for lower electronic states. rev-vdW-DF2's also tested for a magnet, and the other methods have spin only where it found one. Wavenumbers are with the slab held still, so by the reduced mass the stretch of a bond to one of its atoms is too low, by up to about half where that atom is much the lighter. Reactants and products are each at their lowest found, and apart, from runs that aren't among those timed here. Atoms count as bonded within 1.22 times the sum of their covalent radii plus 0.1 Å, and hollows of different stacking aren't told apart.", "search": "The learned potential PET-MAD began 18 scans and 40 guesses with the bonds half made, and refined the lowest, which it also tried at 24 other places. Another learned potential climbed from 32 copies of the lowest tops. DFT tried 3 of the lowest paths, and a lower one may exist. Moves between sites and conformers are taken to be faster than the step. One calculator jumped between all these structures, which is the likely cause of any warning on its trajectory's energy.", "known_errors": ["Against 15 barriers of small molecules on Ru, Rh, Ir and NiAl, derived from measurements (three are those of functionals that match molecular beams, one of them RPBE), the mean absolute error was 0.41 eV (46% of the mean size) in rev-vdW-DF2, 0.50 (55%) in r²SCAN+rVV10, 0.35 (39%) in optB88-vdW and 0.16 (18%) in RPBE. On average rev-vdW-DF2 put the 7 from the gas 0.56 eV (77%) too low, the 5 splittings on the surface 0.29 eV (31%) too low and the 3 recombinations 0.28 eV (22%) too high. In rev-vdW-DF2, 29 differences between them of over 0.2 eV (0.87 on average) were 58% off, and 86% had the right sign. So rev-vdW-DF2 missed our pass mark (0.2 eV and 25%, with differences under 50% off and 85% right in sign). RPBE met it. Trends between faces are barely tested. No measured case had a halogen, a precursor or a large ligand, or was on Mo or a silicide.", "A random 162 steps were searched again on PET-MAD alone, about three times as hard and from another seed. In rev-vdW-DF2 its top was over 0.1 eV lower (about 14% of a typical barrier) in 24, and that much higher in 11. Only 10 of the lower ones were converged saddles that lead to the products, and those were at most 0.5 eV lower.", "As a test of the program alone, VASP made r²SCAN+rVV10 single points on the same structures for 1099 steps of smaller fragments without spin. Its barriers differed from our DFT code's by a mean 0.004 eV (0.6% of their mean size), and by at most 0.03."], "outcome": "The top is a saddle that was converged on DFT's forces, with a negative curvature along its mode. DFT relaxations from its two sides gave the structures before and after it. Those could stop at 0.05 eV/Å, so either may be a shelf and no true minimum.", "top_above_the_reactants_eV": {"rev-vdW-DF2": 0.62, "r²SCAN+rVV10": 0.76, "optB88-vdW": 0.65, "RPBE": 0.68, "range": "0.14 eV, 21% of their mean size (0.14 eV without RPBE)"}, "reaction_energy_eV": {"rev-vdW-DF2": -0.09, "r²SCAN+rVV10": 0.0, "optB88-vdW": -0.08, "RPBE": -0.15, "range": "0.15 eV, of values near zero (0.09 eV without RPBE)", "signs": "too near zero to tell"}, "rates": {"about": "By transition-state theory, at kT/h over the highest in free energy of the top and the two sides, with no tunnelling, diffusion or count of equivalent paths. Where two fragments meet, a constant is per site, and is to be multiplied by both coverages. The adsorbate's atoms vibrate harmonically on a rigid slab, with imaginary modes and those under 50 cm⁻¹ raised to that, which understates the entropy of what is loosely bound.", "°C": [200, 300, 400], "forward": {"rev-vdW-DF2_zero_point_change_to_the_top_eV": -0.04, "rev-vdW-DF2_prefactor_over_the_top_at_300_°C_per_s": "3.6e+12", "log10_rate_constant_per_s": {"rev-vdW-DF2": [6.3, 7.4, 8.2], "r²SCAN+rVV10": [4.8, 6.2, 7.2], "optB88-vdW": [6.0, 7.2, 8.0], "RPBE": [5.7, 6.9, 7.8], "range": [1.5, 1.2, 1.0], "range_without_RPBE": [1.5, 1.2, 1.0]}}, "backward": {"rev-vdW-DF2_zero_point_change_to_the_top_eV": -0.01, "rev-vdW-DF2_prefactor_over_the_top_at_300_°C_per_s": "3.6e+12", "log10_rate_constant_per_s": {"rev-vdW-DF2": [5.1, 6.4, 7.3], "r²SCAN+rVV10": [4.6, 6.0, 7.0], "optB88-vdW": [4.9, 6.3, 7.2], "RPBE": [3.7, 5.3, 6.4], "range": [1.4, 1.1, 0.9], "range_without_RPBE": [0.5, 0.4, 0.3]}}}, "in_rev-vdW-DF2": {"apart": {"SiF2N(CH3)2*": "N to 1 Si; Si to 1 Rh and 1 Si", "SiFN(CH3)2*": "N to 1 Si; Si to 2 Rh and 1 Si", "F*": "F to 1 Si"}, "along_the_path": {"before": {"eV_against_the_top_on_the_structures_mesh": -0.62, "parting_Si10–F11_Å": 1.62, "bonded": "N to 1 Si; Si to 1 Rh and 1 Si"}, "top": {"eV_against_the_top_on_the_structures_mesh": 0.0, "parting_Si10–F11_Å": 2.07, "bonded": "N to 1 Si; Si to 2 Rh and 1 Si; F to 1 Si"}, "after": {"eV_against_the_top_on_the_structures_mesh": -0.84, "parting_Si10–F11_Å": 3.65, "bonded": "N to 1 Si; Si to 2 Rh and 1 Si; F to 1 Si"}}, "at_the_top": {"bonds_to_the_slab_Å": {"N5–Si(s)": [2.0], "Si10–Rh(s)": [2.24, 2.83], "Si10–Si(s)": [2.79], "F11–Si(s)": [1.83]}, "own_bonds_Å": {"C1–N5": 1.49, "N5–C6": 1.49, "N5–Si10": 1.87, "Si10–F11": 2.07, "Si10–F12": 1.61}, "bader_charge_e": -0.34, "bader_charges_e": {"C1": 0.28, "N5": -1.51, "C6": 0.26, "Si10": 2.14, "F11": -0.88, "F12": -0.85}, "work_function_eV": {"clean": 4.84, "with_it": 4.32}, "d_band_centre_of_the_bonded_atoms_when_clean_eV": -2.06, "largest_move_of_a_slab_atom_Å": 0.15, "wavenumbers_cm-1": "210i 85 91 104 163 182 192 209 221 234 263 290 311 386 422 496 548 858 873 1000 1077 1092 1151 1208 1386 1413 1424 1429 1446 1447 2924 2940 3005 3008 3015 3039", "structure_Å": "C1 0.00 0.00 2.89; H2 0.54 0.22 3.82; H3 -0.87 -0.63 3.11; H4 -0.35 0.94 2.43; N5 0.89 -0.73 1.94; C6 1.21 -2.08 2.50; H7 1.90 -2.61 1.84; H8 1.66 -1.96 3.50; H9 0.28 -2.66 2.58; Si10 2.43 0.12 1.31; F11 1.72 2.00 1.80; F12 3.38 0.22 2.60; Si(s) 0.07 -0.76 0.12; Rh(s) 2.04 0.45 -0.87; Rh(s) 4.03 -1.47 -0.40; Si(s) 1.40 2.62 0.12"}}, "run_times": ["a search for a fragment's poses with the learned potential PET-MAD (108 atoms): 1,049 s on 16 vCPUs (Intel Xeon).", "a search for a step's saddles with the learned potential PET-MAD (108 atoms): 654 s on 16 vCPUs (Intel Xeon).", "rev-vdW-DF2 search for a saddle and its ends in our DFT code, with the learned potential PET-MAD choosing the steps, 2 runs (108 atoms): 595 to 694 s each on 16 vCPUs (AMD EPYC).", "rev-vdW-DF2 relaxation of a slab in our DFT code (96 atoms): 34 s on 16 vCPUs (AMD EPYC).", "rev-vdW-DF2 single point on a slab in our DFT code, with a search for lower electronic states, 3 runs (96 to 108 atoms): 30 to 298 s each on 16 vCPUs (AMD EPYC).", "r²SCAN+rVV10 single point on a slab in our DFT code, with a search for lower electronic states, 2 runs (96 to 108 atoms): 138 to 165 s each on 16 vCPUs (AMD EPYC).", "optB88-vdW single point on a slab in our DFT code, with a search for lower electronic states, 2 runs (96 to 108 atoms): 26 to 171 s each on 16 vCPUs (AMD EPYC, Intel Xeon).", "RPBE single point on a slab in our DFT code, with a search for lower electronic states, 2 runs (96 to 108 atoms): 19 to 71 s each on 16 vCPUs (AMD EPYC, Intel Xeon).", "searches for saddles and their ends with a learned potential, and not DFT (108 atoms): 37 s on one shared H100.", "rev-vdW-DF2 force constants of an adsorbate by finite differences in our DFT code, 2 runs (108 atoms): 849 to 1,467 s each on 16 vCPUs (AMD EPYC)."]}